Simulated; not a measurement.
{"formula": "Y2V4Ga3C3", "space_group": "C2/c", "property": "magnetic ground state among collinear orders", "method": {"name": "r²SCAN", "program": "dft", "known_error": "On metals of V to Ni other than oxides and halides in our tests, it told rightly whether a magnet has a net moment or is an antiferromagnet in 82 of 96, made strong magnets' net moments 14% too large on average, and gave moments to 13 of 22 that have no magnetic order. Its competing phases and elements may have used any of our builds. Put on one zero, their energies agreed within 0.13 meV per atom in nine of ten, but about one magnetic run in fifty ended in another state."}, "notes": ["The moments are spins alone, and a site's is that within a sphere whose radius is about 0.4 of its atom's shortest bond.", "A label such as V1 counts that element's sites, in the structure's order.", "The polarisation is averaged over about 0.1 eV.", "Moments that are too large can reverse the polarisation's sign, as they do in iron.", "In our tests r²SCAN made most magnetic metals' net moments too large, a few by over half. A weak moment can be several times too large, and even a large one may not be real."], "caution": "Some of these results are doubtful; see the notes after them.", "values": {"magnetic_order": "ferromagnetic", "kind_of_order_is_decided_in_this_method": false, "net_moment_μB_per_formula_unit": 0.64, "magnetisation_T": 0.044, "site_moments_μB": {"V1": 0.1, "V2": 0.08}, "spin_polarisation_at_fermi_level_percent": 11, "list_of_orders": [{"order": "parallel spins", "energy_meV_per_magnetic_atom": 0}, {"order": "no moments", "energy_meV_per_magnetic_atom": 0.2}]}, "structure": {"cell": {"a": 9.345, "b": 5.381, "c": 13.649, "beta": 103.28}, "sites": [["Y", "8f", 0.0387, 0.0789, 0.8808], ["V", "8f", 0.1089, 0.4029, 0.0732], ["V", "8f", 0.2322, 0.4243, 0.4268], ["Ga", "4e", 0, 0.4262, 0.25], ["Ga", "8f", 0.2471, 0.1618, 0.252], ["C", "4c", 0.25, 0.25, 0], ["C", "8f", 0.0894, 0.2687, 0.5]], "relaxed_in": "r²SCAN", "starting_structure": "a calculated one from the Open Quantum Materials Database"}, "ground_state": {"method": "r²SCAN", "program": "dft", "energy_above_hull_meV_per_atom": 53}, "notes_on_the_results": {"notes": ["By their coarse meshes of k-points, the list's energies can be several meV off.", "The magnetic order is undecided, since the lowest states are too close to rank with confidence. One of them has no moments, and the values are for another. DFT often gives a metal weak moments that the real one lacks, so this one's may not be real.", "No state is clearly lower than this one, of those found from nine collinear starts. The list's distances and energies, per V, are from rougher runs with fewer k-points, on the structure relaxed from parallel spins. With the full k-points, and relaxed only where that promised a gain, the best other state lies 0.4 meV per V higher. One rougher run, whose opposed spins are slight within the atomic spheres, ended 0.2 meV per V below parallel spins, and isn't counted among the other states."]}}